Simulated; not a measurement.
{"formula": "LaOs4Sb12", "space_group": "Im-3", "property": "relaxed structure and ground state", "method": {"name": "HSEsol", "program": "dft", "in_general": "The crystal is relaxed with density functional theory in a plane-wave PAW code, using HSEsol, a hybrid of PBEsol with a quarter of exact exchange at short range, with spin. DFT starts from a learned potential's guess (PET-MAD or PET-OMat) where that lies near the starting structure, and from the starting structure too where the guess goes far. A few collinear magnetic orders are tried wherever a moment survives, and the relaxation keeps the starting symmetry unless such an order lowers it. All this is at 0 K, for perfectly ordered crystals, without zero-point energy, spin–orbit coupling, a Hubbard U or long-range dispersion forces. Here r²SCAN relaxes each crystal first and searches its magnetic orders. HSEsol then relaxes it again on a coarser k-mesh, and its energy is corrected to the usual mesh by the change that r²SCAN shows between the two. In HSE06, where we tested it, that leaves an error of about 2 meV per atom in an insulator, and up to 20 in a metal. Where both functionals give a crystal no moments and a gap of over 0.15 eV, and r²SCAN shows that the coarser mesh displaces its structure, that is corrected in the same way.", "caveats": ["HSEsol keeps HSE06's screening length, which HSE06's authors chose partly by its agreement with 13 solids' measured band gaps."]}, "notes": ["HSEsol began from r²SCAN's result, and ran on a coarser k-mesh. Its energy is corrected to the usual mesh by the change that r²SCAN shows between the two, which in a metal leaves it uncertain by 5 to 20 meV per atom."], "structure": {"cell": {"a": 9.245}, "sites": [["La", "2a", 0, 0, 0], ["Os", "8c", 0.25, 0.25, 0.25], ["Sb", "24g", 0, 0.1567, 0.3405]], "relaxed_in": "HSEsol", "starting_structure": "a calculated one from the Materials Project", "before_relaxation": {"space_group": "Im-3", "cell": {"a": 9.366}, "sites": [["La", "2a", 0, 0, 0], ["Os", "8c", 0.25, 0.25, 0.25], ["Sb", "24g", 0, 0.1574, 0.3404]]}}, "values": {"volume_Å3_per_atom": 23.24, "density_g_per_cm3": 9.92, "formation_energy_eV_per_atom": -0.329, "band_gap_eV": 0.0, "magnetic_order": "ferromagnetic", "net_spin_moment_μB_per_formula_unit": 0.64, "largest_atomic_spin_moment_μB": 0.09}, "notes_on_the_results": {"notes": ["Relaxed LaOs₄Sb₁₂: space group Im-3, 17 atoms in the primitive cell, 23.24 Å³ per atom, 9.92 g/cm³", "Neighbours: La has 12 Sb at 3.47 Å [distorted icosahedron]. Os has 6 Sb at 2.60 Å [octahedron, angles 84 to 96°]. Sb has 2 Os at 2.60 Å (125° apart), 2 Sb at 2.90 and 2.95 Å and 1 La at 3.47 Å.", "Formation energy: −0.329 eV per atom, from double hcp La (space group P6_3/mmc), hcp Os (space group P6_3/mmc) and rhombohedral Sb (space group R-3m).", "Magnetism: ferromagnetic, with a net moment of 0.64 μB per formula unit (μ₀M = 0.019 T). The moments within atomic spheres, whose radii are about 0.4 of each atom's shortest bond and so grow with it, are Os 0.09 μB. r²SCAN gives smaller moments or none. These came from a start with parallel high spins in HSEsol, which ended 1 meV per atom below its run from r²SCAN's state, before any atom moved. Opposed spins of that size weren't tried, so they may lie lower.", "r²SCAN had relaxed the crystal to 24.17 Å³ per atom.", "Band gap (HSEsol): none, so it is a metal."]}, "run_times": {"this_calculation": ["r²SCAN single point, 7 runs (17 atoms): from 6 s (3×3×3 k-mesh) to 18 s (6×6×6 k-mesh) on 4 vCPUs (AMD EPYC), summing to 88 s.", "r²SCAN single point, 3 runs (17 atoms, spin-polarised): from 18 s (5×5×5 k-mesh, light settings) to 24 s (6×6×6 k-mesh) on 16 vCPUs, summing to 61 s.", "r²SCAN relaxation (17 atoms, 5×5×5 k-mesh, 5 steps): 26 s on 16 vCPUs (Intel Xeon).", "HSEsol single point (17 atoms, 3×3×3 k-mesh): 2.6 min on 16 vCPUs (Intel Xeon).", "HSEsol single point, 2 runs (17 atoms, 3×3×3 k-mesh, spin-polarised): 95 s to 1.8 min each on 32 vCPUs (AMD EPYC).", "HSEsol relaxation (17 atoms, 3×3×3 k-mesh, spin-polarised, 6 steps): 9.3 min on 32 vCPUs (AMD EPYC).", "HSEsol relaxation (17 atoms, 3×3×3 k-mesh, 5 steps): 4.5 min on 16 vCPUs (AMD EPYC).", "Together these used 9.2 vCPU-hours."]}}